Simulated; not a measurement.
{"formula": "Nb2VSe2S4", "space_group": "P3m1", "property": "magnetic ground state among collinear orders", "method": {"name": "r²SCAN+rVV10", "program": "dft", "known_error": "On metals of V to Ni other than oxides and halides in our tests, it told rightly whether a magnet has a net moment or is an antiferromagnet in 82 of 96, made strong magnets' net moments 14% too large on average, and gave moments to 13 of 22 that have no magnetic order. Its competing phases and elements may have used any of our builds. Put on one zero, their energies agreed within 0.13 meV per atom in nine of ten, but about one magnetic run in fifty ended in another state."}, "notes": ["The moments are spins alone, and a site's is that within a sphere whose radius is about 0.4 of its atom's shortest bond.", "A label such as Nb1 counts that element's sites, in the structure's order.", "Moments that are too large can reverse the polarisation's sign, as they do in iron.", "In our tests, without rVV10, r²SCAN made most magnetic metals' net moments too large, a few by over half. A weak moment can be several times too large, and even a large one may not be real.", "Without a U, r²SCAN+rVV10 can turn an insulating sulfide or selenide with moments into a metal, as r²SCAN did GaV₄S₈ in our tests, though most such metals had no gap in HSE06 either."], "caution": "Some of these results are doubtful; see the notes after them.", "structure": {"cell": {"a": 3.34, "c": 19.221}, "sites": [["Nb", "1a", 0, 0, 0], ["Nb", "1b", "1/3", "2/3", 0.3204], ["V", "1a", 0, 0, 0.6468], ["Se", "1b", "1/3", "2/3", 0.5646], ["Se", "1b", "1/3", "2/3", 0.729], ["S", "1a", 0, 0, 0.2392], ["S", "1a", 0, 0, 0.4016], ["S", "1b", "1/3", "2/3", 0.0812], ["S", "1b", "1/3", "2/3", 0.9188]], "relaxed_in": "r²SCAN+rVV10", "starting_structure": "a calculated one from the Alexandria database"}, "values": {"magnetic_order": "ferromagnetic", "kind_of_order_is_decided_in_this_method": false, "net_moment_μB_per_formula_unit": 2.65, "magnetisation_T": 0.17, "site_moments_μB": {"Nb1": 0.45, "Nb2": 0.45, "V": 1.04, "Se1": -0.1, "Se2": -0.09}, "spin_polarisation_at_fermi_level_percent": -67, "list_of_orders": [{"order": "parallel spins", "energy_meV_per_magnetic_atom": 0}, {"order": "spins opposed in none of the Nb1–Nb2 pairs at 6.45 Å, none of the Nb2–V pairs at 6.56 Å and all of the Nb1–V pairs at 6.78 Å", "energy_meV_per_magnetic_atom": 0.2}, {"order": "spins opposed in none of the Nb1–Nb2 pairs at 6.45 Å, all of the Nb2–V pairs at 6.56 Å and none of the Nb1–V pairs at 6.78 Å", "energy_meV_per_magnetic_atom": 0.9}, {"order": "Nb opposed to V (spins opposed in none of the Nb1–Nb2 pairs at 6.45 Å, all of the Nb2–V pairs at 6.56 Å and all of the Nb1–V pairs at 6.78 Å)", "energy_meV_per_magnetic_atom": 1.1}]}, "ground_state": {"method": "r²SCAN+rVV10", "program": "dft", "energy_above_hull_meV_per_atom": 68}, "notes_on_the_results": {"notes": ["By their coarse meshes of k-points, the list's energies can be several meV off.", "The polarisation is averaged over about 0.1 eV, and is negative since it favours the minority spin.", "The magnetic order is undecided, since the lowest states are too close to rank with confidence. One of them has opposed spins and no net moment, and the values are for another.", "No state is clearly lower than this one, of those found from 23 collinear starts. The list's distances and energies, per Nb or V atom, are from rougher runs with fewer k-points, on the structure relaxed from parallel spins. With the two compared states relaxed and with the full k-points, the best other state lies 0.1 meV per Nb or V atom lower. That is so slight that parallel spins are shown by convention. The list leaves out further states, from +2.8 up.", "It isn't a half-metal: the minority spin has a gap of 0.22 eV, but the Fermi level lies 0.11 eV above it."]}}